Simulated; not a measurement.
{"formula": "Sc5Sn3S", "space_group": "P6_3/mcm", "property": "electric field gradients and quadrupole couplings", "method": {"name": "r²SCAN", "program": "dft", "known_error": "In our tests on 74 crystals, 83 quadrupole couplings of various elements lay typically 10% from the measured ones, and within 25% four times in five, though small ones can be far off."}, "notes": ["The gradients are for atoms at rest. Vzz is the tensor's principal value of largest size. A coupling is the size of eQVzz/h, for the isotope's tabulated quadrupole moment Q (Stone, IAEA, INDC(NDS)-0833, 2021). A site's number counts its element's sites in the structure's order.", "Spin–orbit coupling is left out, which can move the gradients at and beside Sn. In our tests it moved some heavy elements' by next to nothing, and Bi's in Bi₂Se₃ by over half."], "caution": "Some of these results are doubtful; see the notes after them.", "values": {"sites": {"Sc1": {"Vzz_1e21_V_per_m2": -1.2, "asymmetry": 0.0, "Vzz_axis": "along c (towards a neighbouring Sc)", "isotope": "45Sc", "quadrupole_coupling_size_MHz": 6.38, "highest_NQR_line_MHz": 1.37}, "Sc2": {"Vzz_1e21_V_per_m2": 1.88, "asymmetry": 0.31, "Vzz_axis": "along c", "isotope": "45Sc", "quadrupole_coupling_size_MHz": 9.99, "highest_NQR_line_MHz": 2.12}, "Sn": {"Vzz_1e21_V_per_m2": 12.5, "asymmetry": 0.23}, "S": {"Vzz_1e21_V_per_m2": -2.2, "asymmetry": 0.0, "isotope": "33S", "quadrupole_coupling_size_MHz": 3.69, "highest_NQR_line_MHz": 1.85}}}, "structure": {"cell": {"a": 8.505, "c": 6.243}, "sites": [["Sc", "4d", "1/3", "2/3", 0], ["Sc", "6g", 0.2428, 0, 0.25], ["Sn", "6g", 0.6, 0, 0.25], ["S", "2b", 0, 0, 0]], "relaxed_in": "r²SCAN", "starting_structure": "a guess, made by putting other elements into another crystal's structure, and relaxing or resizing it with learned potentials"}, "ground_state": {"method": "r²SCAN", "program": "dft", "energy_above_hull_meV_per_atom": 0, "magnetic_order": "none"}, "notes_on_the_results": {"notes": ["At Sn and S, a coarser mesh of k-points may change the gradient by up to a quarter, or by 0.04 × 10²¹ V/m² where it is small."]}, "run_times": {"this_property": ["r²SCAN single point with electric field gradients, 2 runs (18 atoms): 17 s (288 k-points) and 24 s (640 k-points) on 16 vCPUs (Intel Xeon)."]}}